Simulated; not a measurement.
{"series": "On LaCl₃(10-10), one La atom takes 1 of an anionic ligand in exchange for the surface's halide", "what_changes": "the ligand", "about": "These values are gathered from the members' own records, and the series may have further members that aren't given here. A pair of members is compared in the methods that have both. The methods disagree on it if two put it in opposite orders, each by more than any stated margin, and it's otherwise too close to tell if one is within that margin. Signs are counted likewise. A percentage is null where the mean size is within the margin. Agreement between methods doesn't show that they're right.", "quantities": [{"quantity": "the energy to take up the last ligand from its acid, in eV", "methods_and_checks": ["A model of a step in thermal atomic layer etching. Materials and reagents are varied systematically, so this pair needn't be a known or workable etch. Each value is the energy of its equation's right side less the left, so a large positive one is a very unfavourable step. What isn't in square brackets is a gas. Each gas is the one written molecule, though some would condense or form dimers, as those of Al and Ga do strongly. Plane-wave PAW DFT, with no zero-point terms. Learned potentials proposed the structures, r²SCAN+rVV10 converged them, and any other method is a single point on those. RPBE has no dispersion term, so can put a state that dispersion binds, as it does a large adsorbed molecule, far too high. This sort missed our check against the temperatures at which chlorosilanes and TiCl₄ begin to etch fluoride powders, which tests only an order. Over 17 cases, the energy of an atom's whole removal from one flat face in r²SCAN+rVV10 put 28 of 38 like pairs (74%) in the measured order, where the mark was 75% and chance gives 50%. Those cases rest on seven slabs, and no other ligand or sort of surface was tested. With two or more ligands on the atom, one search alone can miss a far lower form. "], "members": [{"member": "Br", "note": "[surface] + HBr → [La with 1 Br] + HCl.", "r²SCAN+rVV10": -0.09, "HSE06-D3(BJ)": -0.14, "rev-vdW-DF2": -0.07, "RPBE": -0.05, "ωB97M-V": -0.09}, {"member": "CF₃COO", "note": "[surface] + CF₃COOH → [La with 1 CF₃COO] + HCl.", "r²SCAN+rVV10": -0.38, "HSE06-D3(BJ)": -0.34, "rev-vdW-DF2": -0.36, "RPBE": -0.15, "ωB97M-V": -0.39}, {"member": "CH₃", "note": "[surface] + CH₄ → [La with 1 CH₃] + HCl.", "r²SCAN+rVV10": 2.96, "HSE06-D3(BJ)": 2.95, "rev-vdW-DF2": 2.85, "RPBE": 2.85, "ωB97M-V": 2.94}, {"member": "CH₃COO", "note": "[surface] + CH₃COOH → [La with 1 CH₃COO] + HCl.", "r²SCAN+rVV10": -0.4, "HSE06-D3(BJ)": -0.36, "rev-vdW-DF2": -0.38, "RPBE": -0.19, "ωB97M-V": -0.41}, {"member": "C₂H₅", "note": "[surface] + C₂H₆ → [La with 1 C₂H₅] + HCl.", "r²SCAN+rVV10": 2.85, "HSE06-D3(BJ)": 2.86, "rev-vdW-DF2": 2.76, "RPBE": 3.0, "ωB97M-V": 2.85}, {"member": "H", "note": "[surface] + H₂ → [La with 1 H] + HCl.", "r²SCAN+rVV10": 2.35, "HSE06-D3(BJ)": 2.27, "rev-vdW-DF2": 2.24, "RPBE": 1.76, "ωB97M-V": 2.32}, {"member": "HCOO", "note": "[surface] + HCOOH → [La with 1 HCOO] + HCl.", "r²SCAN+rVV10": -0.33, "HSE06-D3(BJ)": -0.28, "rev-vdW-DF2": -0.31, "RPBE": -0.16, "ωB97M-V": -0.33}, {"member": "I", "note": "[surface] + HI → [La with 1 I] + HCl.", "r²SCAN+rVV10": -0.05, "HSE06-D3(BJ)": -0.18, "rev-vdW-DF2": -0.02, "RPBE": 0.04, "ωB97M-V": -0.06}, {"member": "Me₂amd", "note": "[surface] + H(Me₂amd) → [La with 1 Me₂amd] + HCl. Me₂amd is N,N'-dimethylacetamidinate.", "r²SCAN+rVV10": 0.53, "HSE06-D3(BJ)": 0.52, "rev-vdW-DF2": 0.49, "RPBE": 1.12, "ωB97M-V": 0.46}, {"member": "NH₂", "note": "[surface] + NH₃ → [La with 1 NH₂] + HCl.", "r²SCAN+rVV10": 1.25, "HSE06-D3(BJ)": 1.27, "rev-vdW-DF2": 1.19, "RPBE": 1.17, "ωB97M-V": 1.24}, {"member": "NMe₂", "note": "[surface] + HNMe₂ → [La with 1 NMe₂] + HCl. NMe₂ is dimethylamide.", "r²SCAN+rVV10": 1.46, "HSE06-D3(BJ)": 1.51, "rev-vdW-DF2": 1.39, "RPBE": 1.78, "ωB97M-V": 1.47}, {"member": "OCH₃", "note": "[surface] + CH₃OH → [La with 1 OCH₃] + HCl.", "r²SCAN+rVV10": 0.5, "HSE06-D3(BJ)": 0.6, "rev-vdW-DF2": 0.44, "RPBE": 0.61, "ωB97M-V": 0.51}, {"member": "OH", "note": "[surface] + H₂O → [La with 1 OH] + HCl.", "r²SCAN+rVV10": 0.35, "HSE06-D3(BJ)": 0.49, "rev-vdW-DF2": 0.33, "RPBE": 0.23, "ωB97M-V": 0.37}, {"member": "OiPr", "note": "[surface] + iPrOH → [La with 1 OiPr] + HCl. OiPr is isopropoxide.", "r²SCAN+rVV10": 0.36, "HSE06-D3(BJ)": 0.43, "rev-vdW-DF2": 0.32, "RPBE": 0.79, "ωB97M-V": 0.34}, {"member": "SCH₃", "note": "[surface] + CH₃SH → [La with 1 SCH₃] + HCl.", "r²SCAN+rVV10": 0.43, "HSE06-D3(BJ)": 0.28, "rev-vdW-DF2": 0.39, "RPBE": 0.64, "ωB97M-V": 0.45}, {"member": "acac", "note": "[surface] + Hacac → [La with 1 acac] + HCl. acac is acetylacetonate.", "r²SCAN+rVV10": -0.24, "HSE06-D3(BJ)": -0.27, "rev-vdW-DF2": -0.22, "RPBE": 0.28, "ωB97M-V": -0.31}, {"member": "acnac", "note": "[surface] + Hacnac → [La with 1 acnac] + HCl. acnac is 4-iminopent-2-en-2-olate.", "r²SCAN+rVV10": 0.02, "HSE06-D3(BJ)": 0.03, "rev-vdW-DF2": 0.04, "RPBE": 0.67, "ωB97M-V": -0.11}, {"member": "dmae", "note": "[surface] + Hdmae → [La with 1 dmae] + HCl. dmae is 2-dimethylaminoethoxide.", "r²SCAN+rVV10": -0.28, "HSE06-D3(BJ)": -0.23, "rev-vdW-DF2": -0.28, "RPBE": 0.45, "ωB97M-V": -0.36}, {"member": "hfac", "note": "[surface] + Hhfac → [La with 1 hfac] + HCl. hfac is hexafluoroacetylacetonate.", "r²SCAN+rVV10": -0.2, "HSE06-D3(BJ)": -0.13, "rev-vdW-DF2": -0.13, "RPBE": 0.35, "ωB97M-V": -0.21}, {"member": "tfac", "note": "[surface] + Htfac → [La with 1 tfac] + HCl. tfac is trifluoroacetylacetonate.", "r²SCAN+rVV10": -0.17, "HSE06-D3(BJ)": -0.16, "rev-vdW-DF2": -0.13, "RPBE": 0.3, "ωB97M-V": -0.22}], "agreement": {"margin": 0.03, "all methods but RPBE": {"on_each_member's_sign": {"agree": 18, "disagree": 1, "too_close_to_tell": 1}, "on_each_pair's_order": {"agree": 171, "disagree": 7, "too_close_to_tell": 12}}, "all methods": {"on_each_member's_sign": {"agree": 14, "disagree": 6}, "on_each_pair's_order": {"agree": 151, "disagree": 25, "too_close_to_tell": 14}}, "HSE06-D3(BJ) against r²SCAN+rVV10": {"on_each_member's_sign": {"agree": 19, "disagree": 0, "too_close_to_tell": 1}, "on_each_pair's_order": {"agree": 176, "disagree": 5, "too_close_to_tell": 9}, "mean_difference": 0.01, "mean_absolute_difference_as_percent_of_the_mean_size": 7.4, "mean_absolute_difference_in_changes_between_members_as_percent_of_their_mean_size": 7.2}, "rev-vdW-DF2 against r²SCAN+rVV10": {"on_each_member's_sign": {"agree": 18, "disagree": 0, "too_close_to_tell": 2}, "on_each_pair's_order": {"agree": 185, "disagree": 0, "too_close_to_tell": 5}, "mean_difference": -0.019, "mean_absolute_difference_as_percent_of_the_mean_size": 5.9, "mean_absolute_difference_in_changes_between_members_as_percent_of_their_mean_size": 5.4}, "ωB97M-V against r²SCAN+rVV10": {"on_each_member's_sign": {"agree": 19, "disagree": 0, "too_close_to_tell": 1}, "on_each_pair's_order": {"agree": 179, "disagree": 1, "too_close_to_tell": 10}, "mean_difference": -0.023, "mean_absolute_difference_as_percent_of_the_mean_size": 3.8, "mean_absolute_difference_in_changes_between_members_as_percent_of_their_mean_size": 3.7}, "RPBE against r²SCAN+rVV10": {"on_each_member's_sign": {"agree": 14, "disagree": 5, "too_close_to_tell": 1}, "on_each_pair's_order": {"agree": 160, "disagree": 20, "too_close_to_tell": 10}, "mean_difference": 0.229, "mean_absolute_difference_as_percent_of_the_mean_size": 41.9, "mean_absolute_difference_in_changes_between_members_as_percent_of_their_mean_size": 32.3}}}, {"quantity": "the energy for the atom to leave with its ligands, in eV", "methods_and_checks": ["A model of a step in thermal atomic layer etching. Materials and reagents are varied systematically, so this pair needn't be a known or workable etch. Each value is the energy of its equation's right side less the left, so a large positive one is a very unfavourable step. What isn't in square brackets is a gas. Each gas is the one written molecule, though some would condense or form dimers, as those of Al and Ga do strongly. Plane-wave PAW DFT, with no zero-point terms. Learned potentials proposed the structures, r²SCAN+rVV10 converged them, and any other method is a single point on those. RPBE has no dispersion term, so can put a state that dispersion binds, as it does a large adsorbed molecule, far too high. This sort missed our check against the temperatures at which chlorosilanes and TiCl₄ begin to etch fluoride powders, which tests only an order. Over 17 cases, the energy of an atom's whole removal from one flat face in r²SCAN+rVV10 put 28 of 38 like pairs (74%) in the measured order, where the mark was 75% and chance gives 50%. Those cases rest on seven slabs, and no other ligand or sort of surface was tested. With two or more ligands on the atom, one search alone can miss a far lower form. "], "members": [{"member": "Br", "note": "[La with 1 Br] → [vacancy] + LaCl₂Br.", "r²SCAN+rVV10": 4.96, "HSE06-D3(BJ)": 5.17, "rev-vdW-DF2": 4.54, "RPBE": 2.21, "ωB97M-V": 5.47}, {"member": "CF₃COO", "note": "[La with 1 CF₃COO] → [vacancy] + LaCl₂(CF₃COO).", "r²SCAN+rVV10": 5.06, "HSE06-D3(BJ)": 5.22, "rev-vdW-DF2": 4.6, "RPBE": 2.21, "ωB97M-V": 5.53}, {"member": "CH₃", "note": "[La with 1 CH₃] → [vacancy] + LaCl₂(CH₃).", "r²SCAN+rVV10": 4.73, "HSE06-D3(BJ)": 4.86, "rev-vdW-DF2": 4.32, "RPBE": 2.01, "ωB97M-V": 5.24}, {"member": "CH₃COO", "note": "[La with 1 CH₃COO] → [vacancy] + LaCl₂(CH₃COO).", "r²SCAN+rVV10": 5.03, "HSE06-D3(BJ)": 5.19, "rev-vdW-DF2": 4.58, "RPBE": 2.21, "ωB97M-V": 5.5}, {"member": "C₂H₅", "note": "[La with 1 C₂H₅] → [vacancy] + LaCl₂(C₂H₅).", "r²SCAN+rVV10": 4.69, "HSE06-D3(BJ)": 4.81, "rev-vdW-DF2": 4.27, "RPBE": 1.79, "ωB97M-V": 5.19}, {"member": "H", "note": "[La with 1 H] → [vacancy] + LaHCl₂.", "r²SCAN+rVV10": 5.07, "HSE06-D3(BJ)": 5.21, "rev-vdW-DF2": 4.69, "RPBE": 2.78, "ωB97M-V": 5.51}, {"member": "HCOO", "note": "[La with 1 HCOO] → [vacancy] + LaCl₂(HCOO).", "r²SCAN+rVV10": 5.03, "HSE06-D3(BJ)": 5.18, "rev-vdW-DF2": 4.58, "RPBE": 2.25, "ωB97M-V": 5.49}, {"member": "I", "note": "[La with 1 I] → [vacancy] + LaCl₂I.", "r²SCAN+rVV10": 5.0, "HSE06-D3(BJ)": 5.27, "rev-vdW-DF2": 4.58, "RPBE": 2.22, "ωB97M-V": 5.52}, {"member": "Me₂amd", "note": "[La with 1 Me₂amd] → [vacancy] + LaCl₂(Me₂amd).", "r²SCAN+rVV10": 4.56, "HSE06-D3(BJ)": 4.7, "rev-vdW-DF2": 4.14, "RPBE": 1.37, "ωB97M-V": 5.08}, {"member": "NH₂", "note": "[La with 1 NH₂] → [vacancy] + LaCl₂(NH₂).", "r²SCAN+rVV10": 5.07, "HSE06-D3(BJ)": 5.19, "rev-vdW-DF2": 4.62, "RPBE": 2.35, "ωB97M-V": 5.53}, {"member": "NMe₂", "note": "[La with 1 NMe₂] → [vacancy] + LaCl₂(NMe₂).", "r²SCAN+rVV10": 4.73, "HSE06-D3(BJ)": 4.84, "rev-vdW-DF2": 4.29, "RPBE": 1.69, "ωB97M-V": 5.25}, {"member": "OCH₃", "note": "[La with 1 OCH₃] → [vacancy] + LaCl₂(OCH₃).", "r²SCAN+rVV10": 4.86, "HSE06-D3(BJ)": 4.96, "rev-vdW-DF2": 4.4, "RPBE": 2.0, "ωB97M-V": 5.35}, {"member": "OH", "note": "[La with 1 OH] → [vacancy] + LaCl₂(OH).", "r²SCAN+rVV10": 5.12, "HSE06-D3(BJ)": 5.18, "rev-vdW-DF2": 4.63, "RPBE": 2.48, "ωB97M-V": 5.55}, {"member": "OiPr", "note": "[La with 1 OiPr] → [vacancy] + LaCl₂(OiPr).", "r²SCAN+rVV10": 4.99, "HSE06-D3(BJ)": 5.1, "rev-vdW-DF2": 4.51, "RPBE": 1.84, "ωB97M-V": 5.5}, {"member": "SCH₃", "note": "[La with 1 SCH₃] → [vacancy] + LaCl₂(SCH₃).", "r²SCAN+rVV10": 5.36, "HSE06-D3(BJ)": 5.67, "rev-vdW-DF2": 4.96, "RPBE": 2.47, "ωB97M-V": 5.89}, {"member": "acac", "note": "[La with 1 acac] → [vacancy] + LaCl₂(acac).", "r²SCAN+rVV10": 4.57, "HSE06-D3(BJ)": 4.75, "rev-vdW-DF2": 4.13, "RPBE": 1.47, "ωB97M-V": 5.01}, {"member": "acnac", "note": "[La with 1 acnac] → [vacancy] + LaCl₂(acnac).", "r²SCAN+rVV10": 4.67, "HSE06-D3(BJ)": 4.81, "rev-vdW-DF2": 4.22, "RPBE": 1.46, "ωB97M-V": 5.2}, {"member": "dmae", "note": "[La with 1 dmae] → [vacancy] + LaCl₂(dmae).", "r²SCAN+rVV10": 4.85, "HSE06-D3(BJ)": 5.02, "rev-vdW-DF2": 4.4, "RPBE": 1.76, "ωB97M-V": 5.4}, {"member": "hfac", "note": "[La with 1 hfac] → [vacancy] + LaCl₂(hfac).", "r²SCAN+rVV10": 4.56, "HSE06-D3(BJ)": 4.67, "rev-vdW-DF2": 4.08, "RPBE": 1.44, "ωB97M-V": 4.99}, {"member": "tfac", "note": "[La with 1 tfac] → [vacancy] + LaCl₂(tfac).", "r²SCAN+rVV10": 4.55, "HSE06-D3(BJ)": 4.7, "rev-vdW-DF2": 4.1, "RPBE": 1.52, "ωB97M-V": 4.98}], "agreement": {"margin": 0.03, "all methods but RPBE": {"on_each_member's_sign": {"agree": 20, "disagree": 0}, "on_each_pair's_order": {"agree": 147, "disagree": 7, "too_close_to_tell": 36}}, "all methods": {"on_each_member's_sign": {"agree": 20, "disagree": 0}, "on_each_pair's_order": {"agree": 135, "disagree": 18, "too_close_to_tell": 37}}, "HSE06-D3(BJ) against r²SCAN+rVV10": {"on_each_member's_sign": {"agree": 20, "disagree": 0}, "on_each_pair's_order": {"agree": 152, "disagree": 5, "too_close_to_tell": 33}, "mean_difference": 0.152, "mean_absolute_difference_as_percent_of_the_mean_size": 3.1, "mean_absolute_difference_in_changes_between_members_as_percent_of_their_mean_size": 22.8}, "rev-vdW-DF2 against r²SCAN+rVV10": {"on_each_member's_sign": {"agree": 20, "disagree": 0}, "on_each_pair's_order": {"agree": 166, "disagree": 1, "too_close_to_tell": 23}, "mean_difference": -0.441, "mean_absolute_difference_as_percent_of_the_mean_size": 9.0, "mean_absolute_difference_in_changes_between_members_as_percent_of_their_mean_size": 11.9}, "ωB97M-V against r²SCAN+rVV10": {"on_each_member's_sign": {"agree": 20, "disagree": 0}, "on_each_pair's_order": {"agree": 155, "disagree": 0, "too_close_to_tell": 35}, "mean_difference": 0.486, "mean_absolute_difference_as_percent_of_the_mean_size": 10.0, "mean_absolute_difference_in_changes_between_members_as_percent_of_their_mean_size": 17.1}, "RPBE against r²SCAN+rVV10": {"on_each_member's_sign": {"agree": 20, "disagree": 0}, "on_each_pair's_order": {"agree": 155, "disagree": 7, "too_close_to_tell": 28}, "mean_difference": -2.9, "mean_absolute_difference_as_percent_of_the_mean_size": 59.4, "mean_absolute_difference_in_changes_between_members_as_percent_of_their_mean_size": 95.6}}}, {"quantity": "the energy of the whole removal from this site, in eV", "methods_and_checks": ["A model of a step in thermal atomic layer etching. Materials and reagents are varied systematically, so this pair needn't be a known or workable etch. Each value is the energy of its equation's right side less the left, so a large positive one is a very unfavourable step. What isn't in square brackets is a gas. Each gas is the one written molecule, though some would condense or form dimers, as those of Al and Ga do strongly. Plane-wave PAW DFT, with no zero-point terms. Learned potentials proposed the structures, r²SCAN+rVV10 converged them, and any other method is a single point on those. RPBE has no dispersion term, so can put a state that dispersion binds, as it does a large adsorbed molecule, far too high. This sort missed our check against the temperatures at which chlorosilanes and TiCl₄ begin to etch fluoride powders, which tests only an order. Over 17 cases, the energy of an atom's whole removal from one flat face in r²SCAN+rVV10 put 28 of 38 like pairs (74%) in the measured order, where the mark was 75% and chance gives 50%. Those cases rest on seven slabs, and no other ligand or sort of surface was tested. With two or more ligands on the atom, one search alone can miss a far lower form. "], "members": [{"member": "Br", "note": "[surface] + HBr → [vacancy] + LaCl₂Br + HCl.", "r²SCAN+rVV10": 4.87, "HSE06-D3(BJ)": 5.03, "rev-vdW-DF2": 4.47, "RPBE": 2.16, "ωB97M-V": 5.38}, {"member": "CF₃COO", "note": "[surface] + CF₃COOH → [vacancy] + LaCl₂(CF₃COO) + HCl.", "r²SCAN+rVV10": 4.68, "HSE06-D3(BJ)": 4.88, "rev-vdW-DF2": 4.24, "RPBE": 2.06, "ωB97M-V": 5.14}, {"member": "CH₃", "note": "[surface] + CH₄ → [vacancy] + LaCl₂(CH₃) + HCl.", "r²SCAN+rVV10": 7.69, "HSE06-D3(BJ)": 7.8, "rev-vdW-DF2": 7.17, "RPBE": 4.86, "ωB97M-V": 8.17}, {"member": "CH₃COO", "note": "[surface] + CH₃COOH → [vacancy] + LaCl₂(CH₃COO) + HCl.", "r²SCAN+rVV10": 4.63, "HSE06-D3(BJ)": 4.83, "rev-vdW-DF2": 4.2, "RPBE": 2.03, "ωB97M-V": 5.09}, {"member": "C₂H₅", "note": "[surface] + C₂H₆ → [vacancy] + LaCl₂(C₂H₅) + HCl.", "r²SCAN+rVV10": 7.54, "HSE06-D3(BJ)": 7.67, "rev-vdW-DF2": 7.03, "RPBE": 4.79, "ωB97M-V": 8.05}, {"member": "H", "note": "[surface] + H₂ → [vacancy] + LaHCl₂ + HCl.", "r²SCAN+rVV10": 7.42, "HSE06-D3(BJ)": 7.48, "rev-vdW-DF2": 6.93, "RPBE": 4.54, "ωB97M-V": 7.82}, {"member": "HCOO", "note": "[surface] + HCOOH → [vacancy] + LaCl₂(HCOO) + HCl.", "r²SCAN+rVV10": 4.7, "HSE06-D3(BJ)": 4.91, "rev-vdW-DF2": 4.27, "RPBE": 2.09, "ωB97M-V": 5.16}, {"member": "I", "note": "[surface] + HI → [vacancy] + LaCl₂I + HCl.", "r²SCAN+rVV10": 4.95, "HSE06-D3(BJ)": 5.08, "rev-vdW-DF2": 4.57, "RPBE": 2.25, "ωB97M-V": 5.47}, {"member": "Me₂amd", "note": "[surface] + H(Me₂amd) → [vacancy] + LaCl₂(Me₂amd) + HCl.", "r²SCAN+rVV10": 5.09, "HSE06-D3(BJ)": 5.22, "rev-vdW-DF2": 4.63, "RPBE": 2.5, "ωB97M-V": 5.55}, {"member": "NH₂", "note": "[surface] + NH₃ → [vacancy] + LaCl₂(NH₂) + HCl.", "r²SCAN+rVV10": 6.31, "HSE06-D3(BJ)": 6.46, "rev-vdW-DF2": 5.8, "RPBE": 3.52, "ωB97M-V": 6.77}, {"member": "NMe₂", "note": "[surface] + HNMe₂ → [vacancy] + LaCl₂(NMe₂) + HCl.", "r²SCAN+rVV10": 6.19, "HSE06-D3(BJ)": 6.35, "rev-vdW-DF2": 5.68, "RPBE": 3.47, "ωB97M-V": 6.72}, {"member": "OCH₃", "note": "[surface] + CH₃OH → [vacancy] + LaCl₂(OCH₃) + HCl.", "r²SCAN+rVV10": 5.36, "HSE06-D3(BJ)": 5.56, "rev-vdW-DF2": 4.85, "RPBE": 2.61, "ωB97M-V": 5.85}, {"member": "OH", "note": "[surface] + H₂O → [vacancy] + LaCl₂(OH) + HCl.", "r²SCAN+rVV10": 5.47, "HSE06-D3(BJ)": 5.67, "rev-vdW-DF2": 4.97, "RPBE": 2.71, "ωB97M-V": 5.93}, {"member": "OiPr", "note": "[surface] + iPrOH → [vacancy] + LaCl₂(OiPr) + HCl.", "r²SCAN+rVV10": 5.35, "HSE06-D3(BJ)": 5.52, "rev-vdW-DF2": 4.83, "RPBE": 2.62, "ωB97M-V": 5.84}, {"member": "SCH₃", "note": "[surface] + CH₃SH → [vacancy] + LaCl₂(SCH₃) + HCl.", "r²SCAN+rVV10": 5.79, "HSE06-D3(BJ)": 5.94, "rev-vdW-DF2": 5.34, "RPBE": 3.11, "ωB97M-V": 6.34}, {"member": "acac", "note": "[surface] + Hacac → [vacancy] + LaCl₂(acac) + HCl.", "r²SCAN+rVV10": 4.32, "HSE06-D3(BJ)": 4.48, "rev-vdW-DF2": 3.9, "RPBE": 1.75, "ωB97M-V": 4.7}, {"member": "acnac", "note": "[surface] + Hacnac → [vacancy] + LaCl₂(acnac) + HCl.", "r²SCAN+rVV10": 4.69, "HSE06-D3(BJ)": 4.84, "rev-vdW-DF2": 4.26, "RPBE": 2.12, "ωB97M-V": 5.09}, {"member": "dmae", "note": "[surface] + Hdmae → [vacancy] + LaCl₂(dmae) + HCl.", "r²SCAN+rVV10": 4.57, "HSE06-D3(BJ)": 4.8, "rev-vdW-DF2": 4.12, "RPBE": 2.21, "ωB97M-V": 5.04}, {"member": "hfac", "note": "[surface] + Hhfac → [vacancy] + LaCl₂(hfac) + HCl.", "r²SCAN+rVV10": 4.36, "HSE06-D3(BJ)": 4.53, "rev-vdW-DF2": 3.95, "RPBE": 1.79, "ωB97M-V": 4.77}, {"member": "tfac", "note": "[surface] + Htfac → [vacancy] + LaCl₂(tfac) + HCl.", "r²SCAN+rVV10": 4.39, "HSE06-D3(BJ)": 4.54, "rev-vdW-DF2": 3.97, "RPBE": 1.82, "ωB97M-V": 4.76}], "agreement": {"margin": 0.03, "all methods but RPBE": {"on_each_member's_sign": {"agree": 20, "disagree": 0}, "on_each_pair's_order": {"agree": 183, "disagree": 0, "too_close_to_tell": 7}}, "all methods": {"on_each_member's_sign": {"agree": 20, "disagree": 0}, "on_each_pair's_order": {"agree": 178, "disagree": 6, "too_close_to_tell": 6}}, "HSE06-D3(BJ) against r²SCAN+rVV10": {"on_each_member's_sign": {"agree": 20, "disagree": 0}, "on_each_pair's_order": {"agree": 183, "disagree": 0, "too_close_to_tell": 7}, "mean_difference": 0.161, "mean_absolute_difference_as_percent_of_the_mean_size": 3.0, "mean_absolute_difference_in_changes_between_members_as_percent_of_their_mean_size": 3.7}, "rev-vdW-DF2 against r²SCAN+rVV10": {"on_each_member's_sign": {"agree": 20, "disagree": 0}, "on_each_pair's_order": {"agree": 185, "disagree": 0, "too_close_to_tell": 5}, "mean_difference": -0.46, "mean_absolute_difference_as_percent_of_the_mean_size": 8.5, "mean_absolute_difference_in_changes_between_members_as_percent_of_their_mean_size": 4.4}, "ωB97M-V against r²SCAN+rVV10": {"on_each_member's_sign": {"agree": 20, "disagree": 0}, "on_each_pair's_order": {"agree": 184, "disagree": 0, "too_close_to_tell": 6}, "mean_difference": 0.463, "mean_absolute_difference_as_percent_of_the_mean_size": 8.6, "mean_absolute_difference_in_changes_between_members_as_percent_of_their_mean_size": 4.9}, "RPBE against r²SCAN+rVV10": {"on_each_member's_sign": {"agree": 20, "disagree": 0}, "on_each_pair's_order": {"agree": 179, "disagree": 5, "too_close_to_tell": 6}, "mean_difference": -2.67, "mean_absolute_difference_as_percent_of_the_mean_size": 49.2, "mean_absolute_difference_in_changes_between_members_as_percent_of_their_mean_size": 11.3}}}, {"quantity": "the energy of the whole removal from the bulk crystal, in eV", "methods_and_checks": ["A model of a step in thermal atomic layer etching. Materials and reagents are varied systematically, so this pair needn't be a known or workable etch. Each value is the energy of its equation's right side less the left, so a large positive one is a very unfavourable step. What isn't in square brackets is a gas. Each gas is the one written molecule, though some would condense or form dimers, as those of Al and Ga do strongly. Plane-wave PAW DFT, with no zero-point terms. Learned potentials proposed the structures, r²SCAN+rVV10 converged them, and any other method is a single point on those. RPBE has no dispersion term, so can put a state that dispersion binds, as it does a large adsorbed molecule, far too high. This sort missed our check against the temperatures at which chlorosilanes and TiCl₄ begin to etch fluoride powders, which tests only an order. Over 17 cases, the energy of an atom's whole removal from one flat face in r²SCAN+rVV10 put 28 of 38 like pairs (74%) in the measured order, where the mark was 75% and chance gives 50%. Those cases rest on seven slabs, and no other ligand or sort of surface was tested. With two or more ligands on the atom, one search alone can miss a far lower form. "], "members": [{"member": "Br", "note": "[La's share of the crystal] + HBr → LaCl₂Br + HCl.", "r²SCAN+rVV10": 3.43, "HSE06-D3(BJ)": 3.58, "rev-vdW-DF2": 3.15, "RPBE": 1.45, "ωB97M-V": 3.74}, {"member": "CF₃COO", "note": "[La's share of the crystal] + CF₃COOH → LaCl₂(CF₃COO) + HCl.", "r²SCAN+rVV10": 3.24, "HSE06-D3(BJ)": 3.43, "rev-vdW-DF2": 2.92, "RPBE": 1.34, "ωB97M-V": 3.5}, {"member": "CH₃", "note": "[La's share of the crystal] + CH₄ → LaCl₂(CH₃) + HCl.", "r²SCAN+rVV10": 6.25, "HSE06-D3(BJ)": 6.35, "rev-vdW-DF2": 5.85, "RPBE": 4.15, "ωB97M-V": 6.53}, {"member": "CH₃COO", "note": "[La's share of the crystal] + CH₃COOH → LaCl₂(CH₃COO) + HCl.", "r²SCAN+rVV10": 3.2, "HSE06-D3(BJ)": 3.38, "rev-vdW-DF2": 2.88, "RPBE": 1.31, "ωB97M-V": 3.45}, {"member": "C₂H₅", "note": "[La's share of the crystal] + C₂H₆ → LaCl₂(C₂H₅) + HCl.", "r²SCAN+rVV10": 6.1, "HSE06-D3(BJ)": 6.22, "rev-vdW-DF2": 5.71, "RPBE": 4.08, "ωB97M-V": 6.4}, {"member": "H", "note": "[La's share of the crystal] + H₂ → LaHCl₂ + HCl.", "r²SCAN+rVV10": 5.99, "HSE06-D3(BJ)": 6.03, "rev-vdW-DF2": 5.61, "RPBE": 3.83, "ωB97M-V": 6.18}, {"member": "HCOO", "note": "[La's share of the crystal] + HCOOH → LaCl₂(HCOO) + HCl.", "r²SCAN+rVV10": 3.26, "HSE06-D3(BJ)": 3.46, "rev-vdW-DF2": 2.95, "RPBE": 1.37, "ωB97M-V": 3.52}, {"member": "I", "note": "[La's share of the crystal] + HI → LaCl₂I + HCl.", "r²SCAN+rVV10": 3.51, "HSE06-D3(BJ)": 3.64, "rev-vdW-DF2": 3.24, "RPBE": 1.54, "ωB97M-V": 3.82}, {"member": "Me₂amd", "note": "[La's share of the crystal] + H(Me₂amd) → LaCl₂(Me₂amd) + HCl.", "r²SCAN+rVV10": 3.66, "HSE06-D3(BJ)": 3.77, "rev-vdW-DF2": 3.31, "RPBE": 1.79, "ωB97M-V": 3.91}, {"member": "NH₂", "note": "[La's share of the crystal] + NH₃ → LaCl₂(NH₂) + HCl.", "r²SCAN+rVV10": 4.88, "HSE06-D3(BJ)": 5.01, "rev-vdW-DF2": 4.48, "RPBE": 2.8, "ωB97M-V": 5.13}, {"member": "NMe₂", "note": "[La's share of the crystal] + HNMe₂ → LaCl₂(NMe₂) + HCl.", "r²SCAN+rVV10": 4.75, "HSE06-D3(BJ)": 4.9, "rev-vdW-DF2": 4.35, "RPBE": 2.76, "ωB97M-V": 5.07}, {"member": "OCH₃", "note": "[La's share of the crystal] + CH₃OH → LaCl₂(OCH₃) + HCl.", "r²SCAN+rVV10": 3.92, "HSE06-D3(BJ)": 4.11, "rev-vdW-DF2": 3.52, "RPBE": 1.9, "ωB97M-V": 4.21}, {"member": "OH", "note": "[La's share of the crystal] + H₂O → LaCl₂(OH) + HCl.", "r²SCAN+rVV10": 4.03, "HSE06-D3(BJ)": 4.22, "rev-vdW-DF2": 3.64, "RPBE": 2.0, "ωB97M-V": 4.28}, {"member": "OiPr", "note": "[La's share of the crystal] + iPrOH → LaCl₂(OiPr) + HCl.", "r²SCAN+rVV10": 3.91, "HSE06-D3(BJ)": 4.07, "rev-vdW-DF2": 3.51, "RPBE": 1.91, "ωB97M-V": 4.19}, {"member": "SCH₃", "note": "[La's share of the crystal] + CH₃SH → LaCl₂(SCH₃) + HCl.", "r²SCAN+rVV10": 4.35, "HSE06-D3(BJ)": 4.5, "rev-vdW-DF2": 4.02, "RPBE": 2.39, "ωB97M-V": 4.7}, {"member": "acac", "note": "[La's share of the crystal] + Hacac → LaCl₂(acac) + HCl.", "r²SCAN+rVV10": 2.88, "HSE06-D3(BJ)": 3.03, "rev-vdW-DF2": 2.58, "RPBE": 1.04, "ωB97M-V": 3.06}, {"member": "acnac", "note": "[La's share of the crystal] + Hacnac → LaCl₂(acnac) + HCl.", "r²SCAN+rVV10": 3.25, "HSE06-D3(BJ)": 3.39, "rev-vdW-DF2": 2.94, "RPBE": 1.41, "ωB97M-V": 3.45}, {"member": "dmae", "note": "[La's share of the crystal] + Hdmae → LaCl₂(dmae) + HCl.", "r²SCAN+rVV10": 3.13, "HSE06-D3(BJ)": 3.35, "rev-vdW-DF2": 2.8, "RPBE": 1.5, "ωB97M-V": 3.4}, {"member": "hfac", "note": "[La's share of the crystal] + Hhfac → LaCl₂(hfac) + HCl.", "r²SCAN+rVV10": 2.93, "HSE06-D3(BJ)": 3.09, "rev-vdW-DF2": 2.63, "RPBE": 1.08, "ωB97M-V": 3.13}, {"member": "tfac", "note": "[La's share of the crystal] + Htfac → LaCl₂(tfac) + HCl.", "r²SCAN+rVV10": 2.95, "HSE06-D3(BJ)": 3.1, "rev-vdW-DF2": 2.65, "RPBE": 1.11, "ωB97M-V": 3.12}], "agreement": {"margin": 0.03, "all methods but RPBE": {"on_each_member's_sign": {"agree": 20, "disagree": 0}, "on_each_pair's_order": {"agree": 183, "disagree": 0, "too_close_to_tell": 7}}, "all methods": {"on_each_member's_sign": {"agree": 20, "disagree": 0}, "on_each_pair's_order": {"agree": 178, "disagree": 7, "too_close_to_tell": 5}}, "HSE06-D3(BJ) against r²SCAN+rVV10": {"on_each_member's_sign": {"agree": 20, "disagree": 0}, "on_each_pair's_order": {"agree": 183, "disagree": 0, "too_close_to_tell": 7}, "mean_difference": 0.151, "mean_absolute_difference_as_percent_of_the_mean_size": 3.8, "mean_absolute_difference_in_changes_between_members_as_percent_of_their_mean_size": 3.8}, "rev-vdW-DF2 against r²SCAN+rVV10": {"on_each_member's_sign": {"agree": 20, "disagree": 0}, "on_each_pair's_order": {"agree": 185, "disagree": 0, "too_close_to_tell": 5}, "mean_difference": -0.344, "mean_absolute_difference_as_percent_of_the_mean_size": 8.6, "mean_absolute_difference_in_changes_between_members_as_percent_of_their_mean_size": 4.5}, "ωB97M-V against r²SCAN+rVV10": {"on_each_member's_sign": {"agree": 20, "disagree": 0}, "on_each_pair's_order": {"agree": 184, "disagree": 0, "too_close_to_tell": 6}, "mean_difference": 0.259, "mean_absolute_difference_as_percent_of_the_mean_size": 6.5, "mean_absolute_difference_in_changes_between_members_as_percent_of_their_mean_size": 4.9}, "RPBE against r²SCAN+rVV10": {"on_each_member's_sign": {"agree": 20, "disagree": 0}, "on_each_pair's_order": {"agree": 179, "disagree": 5, "too_close_to_tell": 6}, "mean_difference": -1.94, "mean_absolute_difference_as_percent_of_the_mean_size": 48.8, "mean_absolute_difference_in_changes_between_members_as_percent_of_their_mean_size": 11.3}}}]}